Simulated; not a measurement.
{"formula": "TiOBr", "space_group": "Pmmn", "property": "a magnetic insulator's quasiparticle gap, and each spin's band edges", "method": {"name": "spin-polarised G₀W₀, starting from the crystal as relaxed in r²SCAN+U+rVV10 (U = 1.4 eV on Ti)", "program": "VASP 6.6.1; our DFT code", "settings": {"start": "r²SCAN+U"}, "as_run": ["The shifts are those of like states in PBEsol+U, at the edges' k-points and others near them in energy. They are found in a fixed potential, so any reordering of the d orbitals is left out."], "by_quantity": ["band gap, least direct gap: G₀W₀ from r²SCAN+U", "band gap: G₀W₀ from r²SCAN+U with spin–orbit coupling"], "spin_orbit_shift_from": {"band gap": "PBEsol+U"}, "in_general": "One step of many-body perturbation theory corrects each spin's band edges, in the ground state's magnetic order. Multiplets and phonons are left out, as is spin–orbit coupling unless named. Against 15 magnets' measured, mostly optical gaps, G₀W₀ from r²SCAN missed by 0.35 eV on average. From HSE06 it was near for Mn²⁺, and otherwise 0.8–1.8 eV too wide. In one more, nearly gapless in r²SCAN, both were far too narrow. VASP calculates every self-energy. Our own scripts extrapolate its results in mesh and basis, carry the basis's effect from state to state by a fit, interpolate between k-points, and add spin–orbit shifts from r²SCAN+U, or else PBEsol+U.", "caveats": ["In tests on several magnets, a second GW code with other pseudopotentials gave gaps up to 0.6 eV wider or narrower, which the stated numerical error doesn't cover."]}, "caution": "Some of these results are doubtful; see the notes after them.", "values": {"band_gap_by_G₀W₀_from_r²SCAN+U_in_eV": 2.07, "least_direct_gap_within_one_spin_by_G₀W₀_from_r²SCAN+U_in_eV": 2.18, "splitting_of_the_conduction_edge_between_the_spins_by_G₀W₀_from_r²SCAN+U_in_eV": 0, "splitting_of_the_valence_edge_between_the_spins_by_G₀W₀_from_r²SCAN+U_in_eV": 0, "edges_in_opposite_spins_by_G₀W₀_from_r²SCAN+U": false, "band_gap_of_the_r²SCAN+U_run_from_which_G₀W₀_starts_in_eV": 1.05, "margin_from_the_conduction_edge_up_to_the_lowest_empty_d_level_by_G₀W₀_from_r²SCAN+U_in_eV": 0, "band_gap_by_G₀W₀_from_r²SCAN+U_with_spin–orbit_coupling_in_eV": 2.07, "splitting_of_the_conduction_edge_between_the_spins_by_G₀W₀_from_r²SCAN+U_with_spin–orbit_coupling_in_eV": 0, "margin_from_the_conduction_edge_up_to_the_lowest_empty_d_level_by_G₀W₀_from_r²SCAN+U_with_spin–orbit_coupling_in_eV": 0}, "structure": {"origin_choice": 2, "cell": {"a": 3.522, "b": 3.777, "c": 8.505}, "sites": [["Ti", "2a", 0.25, 0.25, 0.1106], ["O", "2b", 0.25, 0.75, 0.0495], ["Br", "2b", 0.25, 0.75, 0.6706]], "relaxed_in": "r²SCAN+U+rVV10 (U = 1.4 eV on Ti)", "starting_structure": "a measured one from the Crystallography Open Database"}, "notes_on_the_results": {"notes": ["G₀W₀ from r²SCAN+U, by VASP, on its structure and magnetic order from r²SCAN+U+rVV10, with the screening's full dependence on frequency and without spin–orbit coupling or phonons. The start has a U of 1.4 eV on Ti, on which the result depends. G₀W₀'s self-energy takes that term's place.", "Band gap by G₀W₀: 2.07 eV, indirect. The least direct gap is 2.18 eV. That is in the zone of the magnetic cell, which is twice as large as the crystal's primitive cell and folds its bands.", "By their charge within the atoms' spheres, at the nearest k-points that were calculated, the states at the top are 68% Ti d, and those at the bottom 76% Ti d. In these runs r²SCAN+U's own gap is 1.05 eV. The electrons' permittivity ε∞, in the RPA on r²SCAN+U's orbitals, is 4.0 on the finest mesh. The quasiparticles' weights Z are 0.72 at the top and 0.73 at the bottom.", "Convergence: meshes of 4 and 16 k-points, with the screening and the empty bands cut off at 100 eV, put the two edge states 2.14 eV apart. Extrapolating the mesh changes that by 0.00 eV, and extrapolating the basis by −0.07 eV. These steps are numerical, and only their sum is G₀W₀'s gap. The basis's effect was found on a coarse mesh, in the chemical cell with parallel spins, with cutoffs of up to 400 eV, and carried to these states by a fit on their orbitals. The gap's numerical error is about ±0.19 eV, mostly from the basis.", "With spin–orbit coupling and the spins along c, the gap is 2.07 eV. The shifts are those of like states in PBEsol+U, at the edges' k-points and others near them in energy. They are found in a fixed potential, so any reordering of the d orbitals is left out. Self-consistent r²SCAN+U was tried first, but didn't finish, or didn't reach this state or find its like levels."], "on_the_method": {"caveats": ["Its least direct gap is in the zone of its magnetic cell, which is larger than the crystal's primitive cell and folds its bands, so an indirect gap can appear direct.", "The gap's numerical error is about ±0.19 eV, mostly from the basis."], "uncertainty_of_the_calculation": {"band gap": "0.19 eV"}}}, "run_times": {"this_calculation": ["Our DFT code, r²SCAN+U+rVV10 single point with band energies (12 atoms, 168 k-points, bands at 3 k-points, spin-polarised): 15 s on 16 vCPUs (Intel Xeon)."]}}